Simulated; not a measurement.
{"formula": "IrSbAs", "space_group": "P2_1/c", "property": "Bader charges", "method": {"name": "r²SCAN, with Bader's analysis of the density", "program": "our DFT code", "known_error": "In our tests on over 100 crystals, our DFT code's and VASP's mean charges of an element differed by 0.01 e in the median, and by about 0.3 e at most, in perchlorates, where our DFT code's match a calculation with all the electrons."}, "notes": ["A Bader charge is not an oxidation state: in a salt it's usually smaller, and in an alloy it also counts how the atoms share the space.", "Our own script averages the atoms' charges, and gives any maximum of the density on a bond between two like atoms of a non-metal or metalloid to those atoms.", "The values leave out spin–orbit coupling.", "The remaining notes are on the crystal's structure and ground state.", "The crystal lies 108 meV per atom above another structure of this formula, one from Alexandria in space group P2_1/c too but with its atoms arranged differently."], "caution": "The crystal's structure or ground state is in some doubt; see the notes after the results.", "values": {"mean_charges_e": {"Ir": -0.56, "Sb": 0.61, "As": -0.04}, "mean_basin_volumes_Å3": {"Ir": 20.1, "Sb": 20.9, "As": 19.0}}, "structure": {"cell": {"a": 6.354, "b": 6.354, "c": 6.503, "beta": 113.93}, "sites": [["Ir", "4e", 0.2419, 0.0086, 0.2144], ["Sb", "4e", 0.1644, 0.6302, 0.3161], ["As", "4e", 0.3501, 0.1319, 0.6175]], "relaxed_in": "r²SCAN", "starting_structure": "a calculated one from the Materials Project"}, "ground_state": {"method": "r²SCAN", "program": "our DFT code", "energy_above_hull_meV_per_atom": 108, "magnetic_order": "none"}, "notes_on_the_results": {"notes": ["The remaining notes are on the crystal's structure and ground state.", "In r²SCAN, a gap as narrow as this crystal's is often half the real one, or less."]}, "run_times": {"this_property": ["Our DFT code, r²SCAN single point with Bader charges (12 atoms, 180 k-points): 56 s on 4 vCPUs (Intel Xeon)."]}}